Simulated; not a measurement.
{"material": "amorphous Hf₄₈Zr₂₈Al₂₄ oxide", "family": "amorphous high-κ oxides", "design": {"base": "Hf", "second": "Al", "second_percent": 24, "third": "Zr", "third_percent": 28, "fourth": null, "fourth_percent": 0, "nitrogen": 0}, "nominal_atomic_percent": {"Al": 8.33, "Hf": 16.67, "O": 65.28, "Zr": 9.72}, "method": "One cell of this glass, which learned potentials quenched from the melt and DFT then relaxed. One cell's values scatter about the glass's. Springs kept the hot anions from pairing. So fast a quench leaves more disorder than a real glass has, and the composition may really crystallise or unmix. VASP then calculated the cells in r²SCAN+rVV10 at one k-point, without spin. A cell counts as relaxed if no force is over 0.15 eV/Å. A learned potential proposes how the ions follow a strain or a field, and directions in which it slides are pinned. That can leave one cell's modulus a fifth too high. The moduli are Voigt's averages, an upper bound. Neighbours are counted within 1.32 times the cation's usual distance to its three nearest anions, and their means are over the cations. The mean bond length averages each kind of bond's median. The formation energy is from the elements' crystals and molecules, whose runs had their own cutoff and k-meshes, with no correction. The electrons' responses are plain r²SCAN's. The spectrum is of independent electrons on a finer mesh, with the empty bands raised by HSE06's shift. Tauc's line is fitted where α is 30,000 to 200,000 per cm, and no gap is given where it ends well below the cells' lowest transitions. The index is at 633 nm, from ε∞ in a finite field, with that spectrum's dispersion.", "check_against_measurements": {"summary": "Against measurements on dense films and bulk glasses of oxides and oxynitrides, this method's mean error, and its root-mean-square error in a change, were: density 1% low and 5% (45 cases); Young's modulus 18% low and 21% (29 cases); index 1% high and 3% (34 cases); dielectric constant κ 3% low and 37% (76 cases); Tauc gap 13% low and 23% (31 cases, and 1 with no value). Over amorphous materials of all sorts, they were 1% high and 2% for 50 bond lengths, and 1% high and 13% for 53 coordination numbers. No formation energy or thermal conductivity was compared.", "properties": {"density": {"bar": "met", "least_change_taken_as_resolved": "12%"}, "Young's modulus": {"bar": "missed, with an error in a change of 21% (23% among films), against a bar of 11% and 64% for predicting no change", "least_change_taken_as_resolved": "26%"}, "refractive index": {"bar": "missed, with an error in a change of 4.1% among films, against a bar of 3.5% and 19% for predicting no change", "least_change_taken_as_resolved": "7%"}, "dielectric constant κ": {"bar": "missed, with an error in a change of 37% (45% among films), against a bar of 15% and 90% for predicting no change", "least_change_taken_as_resolved": "57%"}, "Tauc gap": {"bar": "missed, with an error in a change of 23%, against a bar of 9% and 39% for predicting no change", "least_change_taken_as_resolved": "26%"}, "mean bond length": {"bar": "missed, with an error in a change of 2.7% among films, against a bar of 2% and 22% for predicting no change", "least_change_taken_as_resolved": "4%"}, "mean coordination number": {"bar": "missed, with an error in a change of 13% (15% among films), against a bar of 10% and 69% for predicting no change", "least_change_taken_as_resolved": "17%"}}}, "atoms_in_the_cell": {"Al": 8, "Hf": 17, "O": 66, "Zr": 10}, "density_g_per_cm3": 7.017, "youngs_modulus_gpa": 151.632, "mean_coordination": 6.029, "mean_bond_length_angstrom": 2.053, "formation_energy_ev_per_atom": -3.584, "bulk_modulus_gpa": 133.115, "shear_modulus_gpa": 57.868, "failures": [], "structure_from_the_learned_potential": {"cubic_cell_side_angstrom": 10.745, "positions_angstrom": {"Al": [[6.806, 6.014, 8.312], [8.36, 2.109, 5.628], [5.095, 3.822, 9.263], [3.699, 9.142, 6.124], [0.259, 7.41, 9.066], [10.481, 7.75, 3.306], [0.749, 4.931, 6.974], [2.847, 1.676, 10.386]], "Hf": [[0.635, 9.576, 6.204], [8.16, 3.321, 2.884], [5.341, 5.66, 2.725], [3.43, 6.064, 7.476], [7.593, 8.031, 2.361], [10.652, 5.061, 2.225], [9.117, 7.106, 6.105], [0.619, 1.918, 5.066], [5.142, 10.382, 1.58], [8.867, 0.213, 3.416], [0.426, 1.441, 8.41], [5.882, 0.598, 4.715], [8.575, 9.217, 8.55], [2.009, 10.334, 2.88], [5.444, 7.522, 10.449], [9.049, 3.721, 7.968], [5.334, 0.371, 8.936]], "O": [[3.492, 9.114, 2.1], [1.343, 0.873, 6.618], [4.25, 10.075, 7.631], [4.218, 6.53, 1.071], [2.11, 1.457, 3.728], [9.206, 4.053, 1.061], [10.228, 10.41, 7.96], [1.139, 3.764, 5.61], [5.842, 7.604, 3.295], [10.558, 8.121, 5.012], [6.063, 5.475, 4.594], [10.312, 7.983, 7.532], [3.411, 4.546, 8.935], [1.019, 8.551, 2.342], [4.54, 9.665, 10.209], [3.522, 6.444, 3.529], [6.894, 6.46, 1.243], [5.163, 1.836, 6.069], [6.397, 8.877, 0.914], [1.54, 3.846, 2.879], [6.985, 2.668, 4.394], [1.216, 5.992, 8.638], [7.281, 6.312, 6.64], [6.533, 4.069, 1.937], [9.495, 2.134, 4.118], [9.337, 9.212, 2.508], [4.438, 7.428, 6.347], [0.981, 6.33, 3.44], [7.957, 8.706, 6.702], [1.232, 2.431, 10.163], [8.155, 7.503, 4.311], [6.771, 3.147, 9.926], [2.4, 9.572, 4.897], [0.497, 3.662, 8.229], [3.238, 3.349, 0.555], [9.597, 6.886, 1.986], [5.251, 9.532, 5.239], [4.796, 1.058, 3.086], [3.231, 0.803, 1.18], [3.773, 4.578, 6.033], [2.103, 0.371, 9.29], [5.606, 4.708, 7.704], [4.325, 2.088, 9.256], [6.039, 0.814, 0.224], [2.166, 8.709, 7.253], [10.726, 10.666, 4.447], [9.019, 10.345, 10.524], [1.846, 6.109, 6.208], [9.853, 2.169, 6.646], [0.581, 0.118, 1.512], [1.34, 5.726, 0.765], [3.87, 7.373, 9.079], [7.277, 0.16, 8.687], [8.395, 1.503, 1.851], [1.293, 8.42, 10.188], [8.308, 5.265, 9.049], [9.558, 7.946, 9.933], [9.342, 2.184, 9.285], [9.312, 4.692, 3.643], [4.196, 3.968, 3.506], [9.797, 5.267, 6.731], [6.871, 7.711, 9.011], [5.794, 5.503, 9.898], [7.549, 3.21, 6.785], [6.921, 10.182, 3.015], [7.897, 0.428, 5.23]], "Zr": [[2.431, 4.976, 4.485], [7.967, 1.317, 10.547], [3.26, 2.582, 2.429], [7.514, 4.802, 0.189], [10.486, 9.278, 0.687], [1.759, 4.383, 10.01], [6.247, 7.586, 5.312], [5.665, 3.807, 5.808], [2.851, 9.224, 9.076], [2.543, 7.159, 1.981]]}}, "structure_relaxed_by_dft": {"cubic_cell_side_angstrom": 10.728, "positions_angstrom": {"Al": [[6.799, 5.99, 8.298], [8.356, 2.099, 5.621], [5.077, 3.821, 9.252], [3.693, 9.129, 6.114], [0.253, 7.387, 9.057], [10.46, 7.74, 3.3], [0.743, 4.911, 6.951], [2.842, 1.677, 10.374]], "Hf": [[0.634, 9.554, 6.198], [8.148, 3.319, 2.886], [5.333, 5.663, 2.724], [3.38, 6.091, 7.462], [7.58, 8.019, 2.362], [10.634, 5.055, 2.215], [9.107, 7.079, 6.088], [0.621, 1.901, 5.066], [5.132, 10.37, 1.579], [8.856, 0.216, 3.407], [0.429, 1.423, 8.407], [5.879, 0.606, 4.711], [8.542, 9.19, 8.537], [1.999, 10.327, 2.88], [5.435, 7.524, 10.43], [9.043, 3.703, 7.955], [5.324, 0.384, 8.913]], "O": [[3.487, 9.104, 2.092], [1.35, 0.855, 6.616], [4.245, 10.05, 7.621], [4.221, 6.529, 1.064], [2.1, 1.461, 3.717], [9.196, 4.04, 1.067], [10.222, 10.375, 7.959], [1.144, 3.748, 5.6], [5.828, 7.611, 3.295], [10.54, 8.114, 5.001], [6.061, 5.473, 4.587], [10.292, 7.955, 7.522], [3.412, 4.56, 8.904], [1.015, 8.546, 2.346], [4.536, 9.649, 10.189], [3.518, 6.436, 3.512], [6.886, 6.453, 1.249], [5.143, 1.833, 6.075], [6.387, 8.873, 0.916], [1.546, 3.851, 2.863], [6.968, 2.646, 4.386], [1.225, 5.984, 8.602], [7.274, 6.296, 6.634], [6.52, 4.065, 1.937], [9.484, 2.135, 4.111], [9.325, 9.192, 2.523], [4.426, 7.421, 6.334], [0.977, 6.33, 3.426], [7.937, 8.683, 6.68], [1.23, 2.426, 10.151], [8.15, 7.471, 4.296], [6.756, 3.137, 9.916], [2.401, 9.564, 4.89], [0.498, 3.648, 8.215], [3.24, 3.36, 0.544], [9.588, 6.879, 1.97], [5.245, 9.527, 5.238], [4.777, 1.057, 3.086], [3.219, 0.803, 1.181], [3.773, 4.613, 6.032], [2.109, 0.368, 9.285], [5.628, 4.672, 7.704], [4.306, 2.092, 9.243], [6.025, 0.81, 0.212], [2.172, 8.666, 7.236], [10.723, 10.651, 4.439], [8.989, 10.314, 10.517], [1.809, 6.109, 6.174], [9.846, 2.147, 6.636], [0.558, 0.128, 1.514], [1.321, 5.726, 0.748], [3.867, 7.364, 9.067], [7.264, 0.149, 8.667], [8.377, 1.508, 1.851], [1.289, 8.399, 10.17], [8.302, 5.245, 9.038], [9.537, 7.924, 9.921], [9.335, 2.163, 9.27], [9.308, 4.692, 3.651], [4.201, 3.964, 3.513], [9.775, 5.239, 6.716], [6.872, 7.693, 8.996], [5.789, 5.501, 9.89], [7.545, 3.197, 6.765], [6.913, 10.187, 3.011], [7.893, 0.425, 5.23]], "Zr": [[2.424, 4.978, 4.479], [7.955, 1.315, 10.536], [3.26, 2.587, 2.426], [7.497, 4.799, 0.196], [10.463, 9.256, 0.687], [1.762, 4.38, 9.986], [6.24, 7.59, 5.312], [5.659, 3.806, 5.8], [2.848, 9.208, 9.063], [2.535, 7.157, 1.965]]}}, "run_times": ["melt and quench on the learned potential PET-MAD-S 1.6 (with VASP's single points, to correct its pressure), 6 runs (98 to 103 atoms): 3,127 to 8,820 s each on 4 vCPUs (AMD EPYC, Intel Xeon).", "r²SCAN+rVV10 relaxation in VASP, 6 runs (98 to 103 atoms): 404 to 671 s each on 16 vCPUs (AMD EPYC).", "r²SCAN response to a field in VASP, 4 runs (98 to 103 atoms): 853 to 1,927 s each on 16 vCPUs (AMD EPYC, Intel Xeon).", "r²SCAN+rVV10 force constants in VASP, 4 runs (98 to 103 atoms): 446 to 880 s each on 16 vCPUs (AMD EPYC, Intel Xeon).", "r²SCAN+rVV10 elastic constants in VASP, 6 runs (98 to 103 atoms): 687 to 3,142 s each on 16 vCPUs (AMD EPYC, Intel Xeon).", "HSE06 levels in VASP, 4 runs (98 to 103 atoms): 175 to 270 s each on 16 vCPUs (AMD EPYC, Intel Xeon).", "r²SCAN optical spectrum in VASP, 4 runs (98 to 103 atoms): 400 to 1,060 s each on 16 vCPUs (AMD EPYC, Intel Xeon)."]}